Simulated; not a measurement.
{"formula": "SnNbF7", "space_group": "P2_1/m", "property": "large polarons", "method": {"name": "r²SCAN+rVV10, by Fröhlich's model and Feynman's solution of it, from the band masses, the Born charges and the vibrations at Γ, with the response to a field in r²SCAN", "program": "dft", "known_error": "In our tests on six simple semiconductors and halides, the electrons' coupling lay within 20% of the value that follows from measurements in five (listed by Devreese, arXiv:cond-mat/0004497) and was half of it in CuCl (whose measured phonon we took from memory), and holes, edges of d or f bands and compounds of Pb, Bi or Po weren't tested."}, "notes": ["The values leave out spin–orbit coupling.", "The remaining notes are on the crystal's structure and ground state.", "The gap of a halide in r²SCAN+rVV10 is typically 25 to 35% too narrow, by our tests."], "caution": "Some of these results are doubtful; see the notes after them.", "structure": {"cell": {"a": 4.877, "b": 7.264, "c": 6.731, "beta": 93.69}, "sites": [["Sn", "2e", 0.0503, 0.25, 0.1698], ["Nb", "2e", 0.5428, 0.25, 0.7015], ["F", "2e", 0.3773, 0.25, 0.4175], ["F", "2e", 0.404, 0.25, 0.9849], ["F", "2e", 0.8494, 0.25, 0.5447], ["F", "4f", 0.2014, 0.571, 0.1486], ["F", "4f", 0.3193, 0.0399, 0.6942]], "relaxed_in": "r²SCAN+rVV10", "starting_structure": "a guess, made by putting other elements into another crystal's structure, and relaxing or resizing it with learned potentials"}, "values": {"electron_frohlich_coupling": null, "electron_polaron_binding_meV": null, "electron_polaron_mass_m_e": null, "hole_frohlich_coupling": null, "hole_polaron_binding_meV": null, "hole_polaron_mass_m_e": null, "mean_longitudinal_polar_phonon_meV": null}, "ground_state": {"method": "r²SCAN+rVV10", "program": "dft", "energy_above_hull_meV_per_atom": 0, "magnetic_order": "none"}, "notes_on_the_results": {"notes": ["A vibration at Γ is imaginary, at 44i cm⁻¹, so the crystal would distort. That vibration's kinetic energy is 48% F and 47% Sn. The model can't be solved with that vibration. ε∞, which doesn't depend on the vibrations, is 3.17."]}, "run_times": {"this_property": ["r²SCAN+rVV10 finite-difference Γ-point phonons with their ground state (18 atoms, 40 k-points): 98 s on 16 vCPUs (Intel Xeon).", "r²SCAN DFPT permittivity and Born charges with their ground state (18 atoms, 40 k-points, further k-points of its own for the field's response): 17 s on 16 vCPUs (AMD EPYC).", "r²SCAN+rVV10 single point with band energies, 2 runs (18 atoms, 40 k-points): 24 s (bands at 393 k-points) and 25 s (bands at 197 k-points) on 16 vCPUs (Intel Xeon).", "r²SCAN+rVV10 single point with band energies, 2 runs (18 atoms, 40 k-points, bands at 1 k-point): 8 to 17 s each on 4 vCPUs (Intel Xeon).", "Together these used 45 vCPU-minutes."]}}